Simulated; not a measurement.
{"formula": "Pr4Bi3", "space_group": "I-43d", "property": "surface energy and work function", "of": {"face": "(1 0 0)", "terminations": ["half a plane of Pr, with Bi at 0.53 Å beneath it as cut", "half a plane of Pr, with 2 Bi at 0.69 Å beneath it as cut"]}, "method": {"name": "r²SCAN+rVV10 on a slab", "program": "our DFT code", "known_error": "In our r²SCAN tests on four faces of Fe and Ni, work functions were 0.25 to 1.0 eV too low, and Fe's mean surface energy matched measurement; other magnets' are untested."}, "notes": ["The slab was started in the crystal's magnetic order, and no other was tried at the face.", "The surface stress is rough: in our test on one face of a metal, it went from 0.8 to 1.9 N/m with the mesh and the thickness.", "The cut leaves half of one plane on each side, and a face that ends in a whole plane can have very different values.", "The cut breaks 16.9 Pr–Bi (3.24 to 3.50 Å) and 5.3 Pr–Pr (3.75 Å) bonds per nm², for the two new faces together.", "The slab's two sides differ, so its energy and stress are their means, and any pair of numbers is in the order of the terminations.", "The slab is bare and stoichiometric. A learned potential (PET-OMat) chose its cut and starting positions, from which r²SCAN+rVV10 relaxed it, with its middle held. A reconstruction may have been missed, and no other thickness was tried.", "The values leave out spin–orbit coupling.", "The remaining notes are on the crystal's structure and ground state.", "Pr is calculated as trivalent, with its 4f electrons held in the core, so their moment and levels are left out. Its PAW file is pslibrary's, regenerated with an added f projector that was set by agreement with VASP.", "The ground state's values with spin–orbit coupling are our DFT code's without it, plus the changes that VASP finds in r²SCAN, since our DFT code can't add it with our PAW files that hold 4f electrons in the core."], "caution": "Some of these results are doubtful; see the notes after them.", "structure": {"cell": {"a": 9.72}, "sites": [["Pr", "16c", 0.0708, 0.0708, 0.0708], ["Bi", "12a", 0.375, 0, 0.25]], "relaxed_in": "r²SCAN+rVV10", "starting_structure": "a calculated one from the Materials Project", "slab": {"atoms": 84, "thickness_A": 14.6, "surface_cell": {"a": 9.72, "b": 19.44, "gamma": 90.0}}}, "values": {"mean_surface_energy_J_per_m2": 0.93, "work_function_eV": [3.03, 3.43], "mean_tensile_surface_stress_averaged_over_directions_N_per_m": 0.1, "outer_atoms_move_out_from_slab_middle_A": [{"Pr": -0.36}, {"Pr": -1.01}]}, "ground_state": {"method": "r²SCAN+rVV10", "program": "our DFT code", "energy_above_hull_meV_per_atom": 23, "magnetic_order_without_4f_moments": "ferromagnetic"}, "notes_on_the_results": {"notes": ["Relaxing forms new Pr–Bi bonds of 3.34 Å in place of severed ones.", "It moves Pr atoms by up to 2.1 Å, so the values are of a face that has rearranged, and may no longer end as it was cut.", "Another cut of this face gives 0.97 J/m², as the mean of its two sides.", "Another cut of this face gives 1.0 J/m².", "The remaining notes are on the crystal's structure and ground state.", "DFT often gives a metal weak moments, outside its 4f shells, that the real one lacks, so this one's may not be real. In the real crystal, ordered 4f spins can induce such weak moments, and set their order."]}, "run_times": {"this_property": ["The learned potential PET-OMat, first guess at the structure, which DFT may not use (14 atoms): 11 s on 4 vCPUs (Intel Xeon).", "The learned potential PET-OMat, screening and relaxations of candidate slabs, 3 runs (at most 96 atoms): from 50 s (1 face) to 1.9 min (8 faces) on 16 vCPUs (AMD EPYC), summing to 3.9 min.", "Our DFT code, r²SCAN+rVV10 relaxation in a fixed cell, 5 runs (spin-polarised, cell with vacuum): from 3.3 min (28 atoms, 25 k-points, 6 steps) to 19 min (42 atoms, 16 k-points, 5 steps) on 16 vCPUs, summing to 41 min.", "Our DFT code, r²SCAN+rVV10 relaxation in a fixed cell, 3 runs (spin-polarised, cell with vacuum): from 7.1 min (84 atoms, 8 k-points, 6 steps) to 22 min (84 atoms, 9 k-points, 6 steps) on 32 vCPUs, summing to 38 min.", "Our DFT code, r²SCAN+rVV10 single point, 13 runs (spin-polarised): from 2.7 min (14 atoms, 504 k-points) to 17 min (42 atoms, 36 k-points, cell with vacuum) on 16 vCPUs, summing to 1.8 h.", "Our DFT code, r²SCAN+rVV10 single point, 3 runs (84 atoms, spin-polarised, cell with vacuum): from 6.3 min (18 k-points) to 11 min (16 k-points) on 32 vCPUs, summing to 23 min.", "Together these used 74 vCPU-hours.", "These runs were for 8 cuts of its faces together."]}}